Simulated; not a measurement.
{"formula": "InTeS", "space_group": "Cmcm", "property": "band gap", "method": {"name": "HSE06, without phonons or spin–orbit coupling, but for the values that name the coupling", "program": "dft", "known_error": "In our tests HSE06 closed several narrow gaps, of up to 0.3 eV, and an optical one of 0.75 eV. A zero can also be false where the real crystal has a lower symmetry."}, "notes": ["The calculation keeps the crystal's symmetry, so it could miss a gap that needs orbitals or charges to order, or atoms to pair."], "structure": {"cell": {"a": 3.977, "b": 14.038, "c": 5.622}, "sites": [["In", "4c", 0, 0.1796, 0.25], ["Te", "4c", 0, 0.522, 0.25], ["S", "4c", 0, 0.7992, 0.25]], "relaxed_in": "r²SCAN+rVV10", "starting_structure": "a calculated one from the Alexandria database"}, "values": {"band_gap_eV": 0.0, "band_gap_with_spin_orbit_eV": 0.0}, "ground_state": {"method": "r²SCAN+rVV10", "program": "dft", "energy_above_hull_meV_per_atom": 84, "band_gap_eV": 0.0, "band_gap_with_spin_orbit_eV": 0.0, "magnetic_order": "none"}, "notes_on_the_results": {"notes": ["When HSE06 is made self-consistent with spin–orbit coupling, there is still no gap."]}, "run_times": {"this_property": ["HSE06 single point with band energies (6 atoms, 135 k-points, bands at 8 k-points): 1.8 min on 16 vCPUs (AMD EPYC).", "r²SCAN+SOC single point with band energies (6 atoms, 162 k-points, with a search for the band edges over many further k-points): 18 s on 16 vCPUs (AMD EPYC).", "HSE06+SOC single point with band energies (6 atoms, 135 k-points, bands at 4 k-points): 3.1 min on 16 vCPUs (AMD EPYC).", "r²SCAN single point, 2 runs (6 atoms): 6 s (72 k-points) and 14 s (560 k-points) on 4 vCPUs (AMD EPYC).", "r²SCAN single point with band energies (6 atoms, 320 k-points, bands at 235 k-points): 10 s on 16 vCPUs (AMD EPYC).", "Together these used 86 vCPU-minutes."]}}